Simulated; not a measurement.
{"formula": "LaTaO4", "space_group": "Pbca", "property": "lattice thermal conductivity", "of": {"temperature_K": 300}, "method": {"name": "harmonic phonons by finite displacements in r²SCAN", "program": "Our DFT code for the forces and phonopy 4.13 for the interpolation, with our own scripts for the force constants and sums", "known_error": "In our tests of r²SCAN, 11 of 136 crystals with a measured structure had an imaginary mode, and in 7 crystals whose lowest mode was at 20i to 73i cm⁻¹, VASP's lay within 9 cm⁻¹ of it."}, "notes": ["The values leave out spin–orbit coupling.", "The remaining notes are on the crystal's structure and ground state.", "A real form can lie above another if it is made at high pressure or temperature. DFT can also misrank two forms, as r²SCAN puts rutile above anatase, and hcp Co above bcc.", "In a wide-gap oxide of Ti, V, Nb, Ta, Mo or W, the gap in r²SCAN is typically 0 to 15% below the measured edge of absorption, by our tests."], "caution": "Some of these results are doubtful; see the notes after them.", "structure": {"cell": {"a": 7.523, "b": 7.962, "c": 11.1}, "sites": [["La", "8c", 0.247, 0.1275, 0.0262], ["Ta", "8c", 0.0003, 0.6156, 0.7503], ["O", "8c", 0.0021, 0.1265, 0.2472], ["O", "8c", 0.07, 0.122, 0.5801], ["O", "8c", 0.0685, 0.6266, 0.5793], ["O", "8c", 0.2499, 0.126, 0.8067]], "relaxed_in": "r²SCAN", "starting_structure": "a calculated one from the Materials Project"}, "values": {"conductivity_W_per_m_K": null}, "ground_state": {"method": "r²SCAN", "program": "our DFT code", "energy_above_hull_meV_per_atom": 19, "magnetic_order": "none"}, "notes_on_the_results": {"notes": ["No conductivity was calculated, since the Boltzmann equation needs every phonon to be real.", "There are imaginary modes at 3 of the 8 wavevectors that were calculated. The lowest calculated mode is 89i cm⁻¹ at Γ. It has 83% of its kinetic energy on O and 14% on La. O moves furthest. So the crystal would distort at 0 K, unless zero-point motion prevents it. Heat can make such a structure stable, which harmonic phonons can't show.", "The remaining notes are on the crystal's structure and ground state.", "The crystal's structure is within 0.1 Å of space group Pbcm.", "The crystal lies 19 meV per atom above another structure of this formula, a measured one (COD 1528966) in space group P2_1/c."]}, "run_times": {"this_property": ["Our DFT code, r²SCAN single point, 164 runs: from 25 s (48 atoms, 32 k-points) to 2.0 min (96 atoms, 16 k-points) on 16 vCPUs (AMD EPYC), summing to 3.4 h.", "Our DFT code, r²SCAN DFPT permittivity and Born charges with their ground state (48 atoms, 18 k-points, further k-points of its own for the field's response): 78 s on 16 vCPUs (AMD EPYC).", "phonopy, phonon spectrum and thermal properties from given force constants (48 atoms): 13 s on 4 vCPUs (AMD EPYC).", "phonopy, phonon density of states from given force constants (48 atoms): 4 s on 4 vCPUs (AMD EPYC).", "Together these used 55 vCPU-hours."]}}